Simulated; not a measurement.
{"formula": "LaNpF6", "space_group": "Amm2", "property": "electric field gradients and quadrupole couplings", "method": {"name": "r²SCAN+U (U = 1 eV on Np)", "program": "dft", "known_error": "In our tests on 74 crystals, none a known magnet or with a U, 83 quadrupole couplings lay typically 10% from the measured ones, but small ones can be far off, and in four salts with nearly degenerate d orbitals Fe's Mössbauer splittings were mostly 1.6 to 3 times too large."}, "notes": ["The gradients are for atoms at rest. Vzz is the tensor's principal value of largest size. A coupling is the size of eQVzz/h, for the isotope's tabulated quadrupole moment Q (Stone, IAEA, INDC(NDS)-0833, 2021). A site's number counts its element's sites in the structure's order.", "Spin–orbit coupling is left out, which can move the gradients at and beside Np. In our tests it moved some heavy elements' by next to nothing, and Bi's in Bi₂Se₃ by over half.", "The gradients are those of the magnetic state, whose order, uneven filling of the orbitals or slight distortion can give a site a gradient or an asymmetry that the structure's symmetry forbids. Where it makes a site's atoms differ, the largest is given. An NQR line leaves out the hyperfine field of that order, which would split it.", "The remaining notes are on the crystal's structure and ground state.", "The ground state's moments on neptunium are the spins alone, without the orbital moments that spin–orbit coupling brings. The real moments on neptunium, and their order, may be quite different, or they may vanish.", "With spin–orbit coupling a gap in r²SCAN+U is usually too narrow, so it needn't be nearer the real one than the gap without.", "r²SCAN+U can choose the wrong magnetic order, or give one to a crystal that really has none."], "caution": "Some of these results are doubtful; see the notes after them.", "values": {"sites": {"La": {"Vzz_1e21_V_per_m2": 2.34, "asymmetry": 0.74, "Vzz_axis": "along c (towards a neighbouring F)", "isotope": "139La", "quadrupole_coupling_size_MHz": 11.7, "highest_NQR_line_MHz": 2.35}, "Np": {"Vzz_1e21_V_per_m2": null}, "F1": {"Vzz_1e21_V_per_m2": -1.97, "asymmetry": 0.19}, "F2": {"Vzz_1e21_V_per_m2": -2.33, "asymmetry": 0.28}, "F3": {"Vzz_1e21_V_per_m2": 1.12, "asymmetry": 0.1}, "F4": {"Vzz_1e21_V_per_m2": 0.45, "asymmetry": 0.94}}}, "structure": {"cell": {"a": 7.308, "b": 4.106, "c": 7.242}, "sites": [["La", "2a", 0, 0, 0], ["Np", "2b", 0.5, 0, 0.3468], ["F", "2a", 0, 0, 0.6691], ["F", "2b", 0.5, 0, 0.6765], ["F", "4c", 0.1713, 0, 0.3379], ["F", "4c", 0.3314, 0, 0.006]], "relaxed_in": "r²SCAN+U (U = 1 eV on Np)", "starting_structure": "a calculated one, made by putting other elements into a structure from the Materials Project or the Crystallography Open Database and relaxing it with the learned potential PET-OMat"}, "ground_state": {"method": "r²SCAN+U", "program": "dft", "energy_above_hull_meV_per_atom": 47, "magnetic_order": "ferromagnetic", "kind_of_order_is_decided_in_this_method": false}, "notes_on_the_results": {"notes": ["In 10²¹ V/m², Vzz comes out as +9.48 (asymmetry 0.89) at Np. That isn't given as a value, since the f shell may be partly filled, and this calculation can't be relied on for which of its orbitals are filled.", "Where the asymmetry is near 1, Vzz's sign and axis say little.", "The remaining notes are on the crystal's structure and ground state.", "The magnetic order is undecided, since the lowest states are too close to rank with confidence.", "The electrons with a U may settle in several states, and this is the lowest that a search found in this cell. An order of f orbitals can distort a crystal far more here than it really does."]}, "run_times": {"this_property": ["r²SCAN+U single point with electric field gradients (8 atoms, 384 k-points, spin-polarised): 85 s on 4 vCPUs (Intel Xeon)."]}}